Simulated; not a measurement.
{"formula": "Mg2SnGeN4", "space_group": "Pmn2_1", "property": "point defect", "of": {"defect": "N vacancy", "site": ["N", "2a", 0, 0.364, 0.1066]}, "method": {"name": "DD-RSH-CAM supercell at one k-point, with the atoms held where r²SCAN left them after a search in PBEsol, and corrected for its size", "program": "VASP 6.6.1, with our DFT code for the band gap and the permittivities, and pydefect 0.10.1 for the correction", "known_error": "Seven anion vacancies' levels were 0.2 eV from measured ones on average."}, "notes": ["The remaining notes are on the crystal's structure and ground state.", "The gap in r²SCAN is typically 20 to 30% too narrow, by our tests."], "caution": "Some of these results are doubtful; see the notes after them.", "values": {"host_band_gap_eV": 3.29, "stable_charges": [3, 1, 0], "further_charges_may_be_stable": true, "transition_levels": [{"charges": "+3/+1", "above_valence_band_eV": 0.91, "below_conduction_band_eV": 2.38}, {"charges": "+1/0", "above_valence_band_eV": 2.94, "below_conduction_band_eV": 0.35}]}, "structure": {"cell": {"a": 6.532, "b": 5.856, "c": 5.329}, "sites": [["Mg", "4b", 0.249, 0.1658, 0], ["Sn", "2a", 0, 0.3462, 0.4962], ["Ge", "2a", 0, 0.6665, 0.9935], ["N", "2a", 0, 0.364, 0.1066], ["N", "2a", 0, 0.6693, 0.6445], ["N", "4b", 0.2337, 0.824, 0.1063]], "relaxed_in": "r²SCAN", "starting_structure": "a calculated one from the Alexandria database"}, "ground_state": {"method": "r²SCAN", "program": "our DFT code", "energy_above_hull_meV_per_atom": 19, "magnetic_order": "none"}, "notes_on_the_results": {"notes": ["Charges from +3 to −1 were calculated, in a supercell of 64 atoms whose images lie 10.3 Å apart. There, at one mean-value k-point, away from Γ, VASP relaxed 13 defect structures with PBEsol, and then, with r²SCAN, the best at each charge that the defect held. A relaxation stops, often at its first step in the second functional, once it is predicted to gain under 4 meV more in the first or 8 meV in the second, and that gain is counted. One that runs out of steps may have up to 50 meV left. The size correction (after Kumagai and Oba) uses a static permittivity of 7.9 to 9.9 by axis. Of three sites it is on the one that is lowest at a charge of +3, by 0.11 and 0.31 eV in PBEsol. Its other charges were started only there, and on another site its levels may differ.", "VASP then ran DD-RSH-CAM on five of the defect's structures and on the perfect cell, with the atoms held. Those are the states that were stable in r²SCAN or might become so, and the hybrid hasn't tested any other charge. The valence-band top is the perfect cell's highest level, moved by r²SCAN's step from its k-point to the true top, and the gap of 3.3 eV is DD-RSH-CAM's by our DFT code. These values leave out spin–orbit coupling, which hardly changes the ground state's gap. DD-RSH-CAM's share of exact exchange falls from 100% at short range to 20% at long range, which is the inverse of the crystal's electronic permittivity, and is half way between at 0.4 Å.", "As the Fermi level rises through the gap, the defect's charge goes from +3 to +1, then 0. (+3/+1) lies 0.91 eV above the valence-band top and 2.38 eV below the conduction-band bottom. It takes more than one electron at once, but there the charge +2 lies 0.04 eV higher, so near that a negative U isn't shown. (+1/0) lies 2.94 eV above the valence-band top and 0.35 eV below the conduction-band bottom. No negative state was found to be stable in the gap (though the crossing (0/−1) lies only 0.13 eV inside the conduction band).", "Counting from the valence-band top, the study from r²SCAN's energies, in HSE06's gap of 2.7 eV, has (+3/+2) at 0.31 eV; (+2/+1) at 0.32 eV; (+1/0) at 2.36 eV. That puts (+3/+2) 2.42 eV, (+2/+1) 2.41 eV and (+1/0) 0.37 eV below HSE06's conduction-band bottom.", "At a charge of +3, its nearest Ge (at first 1.87 Å away) moves about 0.45 Å outwards, its 2 nearest Mg (at first 2.08 Å away) move about 0.3 Å outwards, and its nearest Sn (at first 2.08 Å away) moves about 0.6 Å outwards. At a charge of +1, its nearest Ge (at first 1.87 Å away) moves about 0.05 Å outwards, its 2 nearest Mg (at first 2.08 Å away) move about 0.15 Å outwards, and its nearest Sn (at first 2.08 Å away) moves about 0.15 Å inwards. At a charge of 0, with one unpaired electron and 54% of the atoms' spin on one Ge, one Sn and one N, its nearest Ge (at first 1.87 Å away) moves by under 0.05 Å on average, its 2 nearest Mg (at first 2.08 Å away) move about 0.05 Å outwards, and its nearest Sn (at first 2.08 Å away) moves about 0.15 Å inwards.", "At a charge of +1, DD-RSH-CAM leaves a force of 0.8 eV/Å, net of any in the perfect cell, on an atom, so that state might gain up to some tenths of an eV by relaxing.", "In the study in r²SCAN, the last hole at a charge of +3 is bound hardly more deeply, if at all, than one that traps itself in the perfect crystal, which gains perhaps 0.19 eV with its self-interaction avoided. So it may belong or pass to the host, and that charge may not be stable."]}, "run_times": {"this_property": ["Our DFT code, r²SCAN DFPT permittivity and Born charges with their ground state (16 atoms, 72 k-points, further k-points of its own for the field's response): 41 s on 16 vCPUs (AMD EPYC).", "Our DFT code, RPA@r²SCAN dielectric matrix at one q-point with its ground state (16 atoms, 2 k-points, 850 empty bands, 150 eV screening cutoff): 17 s on 16 vCPUs (AMD EPYC).", "Our DFT code, DD-RSH-CAM single point (16 atoms, 54 k-points): 54 s on 16 vCPUs (Intel Xeon Platinum 8375C).", "Our DFT code, DD-RSH-CAM's screened stand-in single point with band energies (16 atoms, 54 k-points, bands at 2 k-points): 91 s on 16 vCPUs (AMD EPYC).", "Our DFT code, r²SCAN single point (16 atoms, 48 k-points): 11 s on 4 vCPUs (AMD EPYC).", "Our DFT code, HSE06 single point with band energies (16 atoms, 54 k-points, bands at 2 k-points): 1.7 min on 16 vCPUs (AMD EPYC).", "Our DFT code, r²SCAN single point with band energies (16 atoms, 108 k-points, bands at 4 k-points): 14 s on 4 vCPUs (AMD EPYC).", "Our DFT code, r²SCAN DFPT Γ-point phonons, permittivity and Born charges with their ground state (16 atoms, 72 k-points, further k-points of its own for the field's response): 74 s on 16 vCPUs (AMD EPYC).", "pydefect, finite-size charge corrections, 18 runs: 2 to 4 s each on 4 vCPUs, summing to 46 s.", "Its runs, timed or not, include those on the perfect crystal, and the semilocal search for the defect's structures."]}}